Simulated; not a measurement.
{"formula": "NbIr6Zn5", "space_group": "Cmmm", "property": "electric field gradients and quadrupole couplings", "method": {"name": "r²SCAN", "program": "dft", "known_error": "These runs use's own PAW data, which differ from the ground state's."}, "notes": ["The gradients are for atoms at rest. Vzz is the tensor's principal value of largest size. A coupling is the size of eQVzz/h, for the isotope's tabulated quadrupole moment Q (Stone, IAEA, INDC(NDS)-0833, 2021). A site's number counts its element's sites in the structure's order.", "Spin–orbit coupling is left out, which can move the gradients at and beside Ir. In our tests it moved some heavy elements' by next to nothing, and Bi's in Bi₂Se₃ by over half."], "caution": "Some of these results are doubtful; see the notes after them.", "values": {"sites": {"Nb": {"Vzz_1e21_V_per_m2": null}, "Ir1": {"Vzz_1e21_V_per_m2": 4.6, "asymmetry": 0.6, "Vzz_axis": "along a", "isotope": "191Ir", "quadrupole_coupling_size_MHz": 90.7, "highest_NQR_line_MHz": 48.0}, "Ir2": {"Vzz_1e21_V_per_m2": 4.39, "asymmetry": 0.17, "Vzz_axis": "towards a neighbouring Zn", "isotope": "191Ir", "quadrupole_coupling_size_MHz": 86.6, "highest_NQR_line_MHz": 43.5}, "Zn1": {"Vzz_1e21_V_per_m2": 1.12, "asymmetry": 0.36, "isotope": "67Zn", "quadrupole_coupling_size_MHz": 3.31, "highest_NQR_line_MHz": 0.969}, "Zn2": {"Vzz_1e21_V_per_m2": 0.32, "asymmetry": 0.05, "isotope": "67Zn", "quadrupole_coupling_size_MHz": 0.958, "highest_NQR_line_MHz": 0.287}, "Zn3": {"Vzz_1e21_V_per_m2": -0.28, "asymmetry": 0.19, "isotope": "67Zn", "quadrupole_coupling_size_MHz": 0.813, "highest_NQR_line_MHz": 0.242}}}, "structure": {"cell": {"a": 4.298, "b": 12.835, "c": 6.073}, "sites": [["Nb", "2a", 0, 0, 0], ["Ir", "4l", 0, 0.5, 0.2554], ["Ir", "8n", 0, 0.1684, 0.2531], ["Zn", "2d", 0, 0, 0.5], ["Zn", "4i", 0, 0.3333, 0], ["Zn", "4j", 0, 0.3347, 0.5]], "relaxed_in": "r²SCAN", "starting_structure": "a calculated one from the Alexandria database"}, "ground_state": {"method": "r²SCAN", "program": "dft", "energy_above_hull_meV_per_atom": 63, "magnetic_order": "none"}, "notes_on_the_results": {"notes": ["In 10²¹ V/m², Vzz comes out as +0.1 (asymmetry 0.90) at Nb. That isn't given as a value, since it changes much with the k-points.", "At Ir2, a coarser mesh of k-points changes the gradient by 8%.", "By Löwdin's projections in the DFT code, Ir1's d orbitals hold 8.28 electrons, and dxy + dx²−y² − (dxz + dyz)/2 − dz² is +0.12, with z along the axis of Vzz; Ir2's d orbitals hold 8.34 electrons, and dxy + dx²−y² − (dxz + dyz)/2 − dz² is +0.12, with z along the axis of Vzz. These counts move charge from anions to cations, so they compare only between sites with like neighbours, and to about 0.03 electron. A positive imbalance makes Vzz more positive, but uneven p orbitals, which aren't counted, often outweigh it.", "The gradient at Ir1 and Ir2 is less sure than the known error says.", "At Zn1, Zn2 and Zn3, a coarser mesh of k-points may change the gradient by up to a quarter, or by 0.04 × 10²¹ V/m² where it is small.", "Where the asymmetry is near 1, Vzz's sign and axis say little."]}, "run_times": {"this_property": ["r²SCAN single point with electric field gradients (12 atoms, 1,050 k-points): 88 s on 4 vCPUs (Intel Xeon).", "r²SCAN single point with electric field gradients on a coarser k-mesh as a check (12 atoms, 540 k-points): 44 s on 4 vCPUs (Intel Xeon).", "r²SCAN single point (12 atoms, 540 k-points): 73 s on 4 vCPUs (Intel Xeon).", "Together these used 14 vCPU-minutes."]}}